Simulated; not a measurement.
{"material": "Pm-3m LaSn₃(100) on Fm-3m LaMg₃(100)", "family": "joints between two conductors", "design": {"substrate": "LaMg3", "film": "LaSn3", "fit": 1}, "method": "One abrupt interface between two stoichiometric slabs in vacuum, at 0 K, with the film strained to the substrate. Indices are on the axes of each space group's standard setting. Each crystal was relaxed beforehand in r²SCAN+rVV10 in VASP. The learned potential PET-MAD ranked its faces and endings, and with D3 chose the arrangement, and but for magnetic metals and some other magnets set the film's thinning and inner displacements and each slab's far face, which DFT holds as they are. r²SCAN+rVV10 in our DFT code (PAW, 480 eV, dipole correction) relaxed up to 6 Å on each side of the interface, and the same atoms of each slab alone, for up to three pairs of endings. The values are those of the pair with the highest work of separation less the cost of its two cuts, which is the potential's less what the bare slabs gain in DFT.", "check_against_measurements": {"summary": "The works were compared with published values for 30 pairs. The 6 pairs of solid elements, whose values rest on estimated surface energies, were 0.27 J/m² off (root mean square), but the 24 of a metal on a carbide, nitride or boride, mostly measured as liquid drops and then raised by 28% (the median by which the solid metals' calculated surface energies exceed their liquids' measured surface tensions), were 1.3 J/m² too high on average, and their differences hardly beat predicting none (1.15 against 1.26 J/m²). The work functions of 41 faces, nearly all of elements, were 0.31 eV off, and 0.11 eV too low on average. Works between other compounds, and the distance, are unchecked. About a fifth of the library was added after this comparison: most of its magnets, ordered alloys and semimetals, every crystal of over 24 atoms, and those with Pr, Nd or a noble gas.", "properties": {"work of separation": {"bar": "missed, with an error in a change of 1.18 J/m², against a bar of 0.45 and 1.44 for predicting no change", "least_change_taken_as_resolved": "1.45 J/m²"}, "contact potential": {"bar": "missed, with an error in a change of 0.41 eV, against a bar of 0.30 and 0.82 for predicting no change", "least_change_taken_as_resolved": "0.45 eV"}}}, "warnings": ["Nothing tests how far the two crystals would react in time, or whether this interface could be grown. Other faces, endings or oxygen contents can give very different values."], "caution": "Some of these results are doubtful; see the notes after them.", "substrate": {"formula": "LaMg3", "space_group": "Fm-3m", "lattice_lengths_A": [7.47, 7.47, 7.47], "face": "(100)", "cells_in_the_ending": 1, "outer_planes_before_relaxing": "LaMg, Mg₂ at 1.9 Å", "on_the_relaxed_bare_face": "each element's outermost atom lies at a depth of 0.0 Å for La and 0.2 Å for Mg", "bare_work_function_eV": 3.19}, "film": {"formula": "LaSn3", "space_group": "Pm-3m", "lattice_lengths_A": [4.781, 4.781, 4.781], "face": "(100)", "cells_in_the_ending": 1, "outer_planes_before_relaxing": "Sn₂, LaSn at 2.4 Å", "on_the_relaxed_bare_face": "each element's outermost atom lies at a depth of 0.0 Å for Sn and 2.8 Å for La", "note": "The lattice lengths are the unstrained crystal's, and the bare levels the strained film's.", "bare_work_function_eV": 4.53}, "fit": "5 cells of LaSn₃(100) on 4 of LaMg₃(100), with [02-1] along [011], in 111.6 Å² and 124 atoms; the film is strained by −1.2% and −1.2% in the plane and +1.5% along its normal", "values": {"work_of_separation_J_per_m2": 1.98, "shortest_distance_across_A": 2.86, "contact_potential_eV": 1.34}, "standard_errors": {}, "definitions": {"work_of_separation_J_per_m2": "The energy to part the interface into two relaxed slabs, with the film still strained.", "shortest_distance_across_A": "The shortest distance between an atom of the substrate and one of the film.", "contact_potential_eV": "The film's work function less the substrate's, on the bare faces that join."}, "search": ["the learned potential PET-MAD, with D3's dispersion, relaxed 32 placings of 4 pairs of endings, and has a work of separation of 2.16 J/m² for this one", "LaMg₃ ends, before relaxing and in one cell of its face, in LaMg, Mg₂ at 1.9 Å", "LaSn₃ ends, before relaxing and in one cell of its face, in Sn₂, LaSn at 2.4 Å"], "other_endings": ["in the same DFT with LaMg₃ ending in Mg₂, LaMg at 1.9 Å, which ranks 0.23 J/m² behind: contact potential +1.14 eV and work of separation 1.75 J/m², with a bare work function of 3.39 eV for LaMg₃ and Sn–Mg nearest across (its joined cell's furthest atom, of Mg, moved 1.35 Å; less sure, for a rearranged joined cell and a slab that may have changed form)", "in the same DFT with LaMg₃ ending in Mg₂, LaMg at 1.9 Å and LaSn₃ ending in LaSn, Sn₂ at 2.4 Å, which ranks 0.31 J/m² behind: contact potential +0.04 eV and work of separation 1.64 J/m², with a bare work function of 3.39 eV for LaMg₃, a bare work function of 3.43 eV for LaSn₃ and Sn–Mg nearest across (its joined cell's furthest atom, of Mg, moved 1.25 Å; less sure, for a rearranged joined cell)"], "bonding": "shortest distance across 2.86 Å (Sn–Mg, the film's atom first); contacts within 1.17 times their covalent radii and 0.7 Å of both atoms' shortest: Sn–Mg 11.6 per nm² at 2.86–3.26 Å, Sn–La 18.8 per nm² at 3.16–3.68 Å", "structure": {"cell_A": [[10.564, 0.0, 0.0], [0.0, 10.564, 0.0], [0.0, 0.0, 40.96]], "symbols": "Mg Mg La Mg Mg Mg La Mg Mg Mg La Mg Mg Mg La Mg Mg Mg La Mg Mg Mg La Mg Mg Mg La Mg Mg Mg La Mg Mg Mg La Mg Mg Mg La Mg Mg Mg La Mg Mg Mg La Mg Mg Mg La Mg Mg Mg La Mg Mg Mg La Mg Mg Mg La Mg La Sn Sn Sn La Sn Sn Sn La Sn Sn Sn La Sn Sn Sn La Sn Sn Sn La Sn Sn Sn La Sn Sn Sn La Sn Sn Sn La Sn Sn Sn La Sn Sn Sn La Sn Sn Sn La Sn Sn Sn La Sn Sn Sn La Sn Sn Sn La Sn Sn Sn", "substrate_atoms": 64, "positions_from_the_learned_potential_A": [[2.64, 10.56, 6.77], [10.56, 2.64, 6.77], [2.64, 2.64, 8.74], [0.0, 10.56, 8.71], [0.0, 2.64, 10.58], [2.65, 0.0, 10.58], [0.0, 0.0, 12.4], [2.64, 2.64, 12.4], [2.64, 0.0, 14.27], [0.0, 2.64, 14.27], [2.53, 2.62, 16.17], [10.54, 10.55, 15.94], [10.46, 2.06, 18.22], [2.34, 10.5, 18.01], [0.39, 9.76, 20.99], [2.45, 2.48, 19.67], [2.64, 5.28, 6.77], [10.56, 7.92, 6.77], [2.64, 7.92, 8.74], [0.0, 5.28, 8.71], [0.0, 7.92, 10.58], [2.65, 5.28, 10.58], [0.0, 5.28, 12.4], [2.64, 7.92, 12.4], [2.64, 5.28, 14.27], [0.0, 7.92, 14.27], [2.71, 7.91, 16.12], [0.01, 5.31, 16.11], [0.09, 8.2, 17.92], [2.99, 5.26, 17.97], [0.07, 5.28, 19.62], [2.84, 7.88, 19.55], [7.93, 10.56, 6.77], [5.28, 2.64, 6.77], [7.92, 2.64, 8.74], [5.28, 10.56, 8.71], [5.29, 2.64, 10.58], [7.93, 0.0, 10.58], [5.28, 0.0, 12.4], [7.92, 2.64, 12.4], [7.92, 0.0, 14.27], [5.28, 2.64, 14.27], [7.93, 2.64, 16.13], [5.27, 0.01, 16.19], [5.17, 2.94, 17.93], [8.18, 10.54, 18.14], [5.14, 0.19, 19.92], [7.69, 2.77, 19.43], [7.93, 5.28, 6.77], [5.28, 7.92, 6.77], [7.92, 7.92, 8.74], [5.28, 5.28, 8.71], [5.29, 7.92, 10.58], [7.93, 5.28, 10.58], [5.28, 5.28, 12.4], [7.92, 7.92, 12.4], [7.92, 5.28, 14.27], [5.28, 7.92, 14.27], [7.93, 7.92, 16.12], [5.3, 5.3, 15.93], [5.4, 7.61, 18.18], [7.48, 5.34, 18.11], [4.59, 4.76, 21.03], [8.21, 7.91, 19.6], [7.54, 6.19, 34.18], [6.48, 3.01, 34.19], [8.61, 4.08, 31.88], [5.43, 5.13, 31.89], [7.55, 6.19, 29.53], [6.49, 3.02, 29.53], [8.61, 4.07, 27.1], [5.44, 5.13, 27.1], [7.46, 6.19, 24.72], [6.49, 3.02, 24.94], [7.75, 5.28, 21.25], [5.69, 7.79, 21.36], [9.65, 1.96, 34.18], [8.59, 9.35, 34.19], [0.16, 10.42, 31.88], [7.55, 0.91, 31.89], [9.66, 1.96, 29.53], [8.61, 9.36, 29.53], [0.16, 10.41, 27.1], [7.55, 0.9, 27.1], [9.69, 1.96, 24.64], [8.74, 9.32, 24.45], [9.91, 2.25, 21.18], [6.92, 2.24, 22.18], [3.31, 4.07, 34.18], [2.25, 0.9, 34.19], [4.39, 1.97, 31.88], [1.21, 3.02, 31.89], [3.32, 4.07, 29.53], [2.27, 0.9, 29.53], [4.38, 1.96, 27.1], [1.21, 3.02, 27.1], [3.31, 4.07, 24.9], [2.25, 0.86, 24.73], [3.86, 1.93, 22.37], [1.4, 3.77, 22.32], [5.42, 10.41, 34.18], [4.37, 7.24, 34.19], [6.5, 8.31, 31.88], [3.32, 9.36, 31.89], [5.44, 10.41, 29.53], [4.38, 7.24, 29.53], [6.49, 8.3, 27.1], [3.32, 9.36, 27.1], [5.53, 10.29, 24.64], [4.37, 7.09, 24.01], [7.76, 9.98, 21.72], [3.26, 9.55, 22.34], [1.2, 8.3, 34.18], [0.14, 5.13, 34.19], [2.27, 6.19, 31.88], [9.66, 7.25, 31.89], [1.21, 8.3, 29.53], [0.16, 5.13, 29.53], [2.27, 6.19, 27.1], [9.66, 7.24, 27.1], [1.3, 8.29, 24.86], [0.08, 5.17, 24.8], [2.0, 6.67, 22.03], [9.64, 7.15, 22.4]], "relaxed_positions_A": [[2.64, 10.56, 6.77], [10.56, 2.64, 6.77], [2.64, 2.64, 8.74], [0.0, 10.56, 8.71], [0.0, 2.64, 10.58], [2.65, 0.0, 10.58], [0.0, 0.0, 12.4], [2.64, 2.64, 12.4], [2.64, 0.0, 14.27], [0.0, 2.64, 14.27], [2.58, 2.62, 16.18], [10.55, 10.56, 15.98], [10.47, 2.19, 18.19], [2.37, 10.51, 18.06], [0.39, 9.75, 20.98], [2.46, 2.48, 19.74], [2.64, 5.28, 6.77], [10.56, 7.92, 6.77], [2.64, 7.92, 8.74], [0.0, 5.28, 8.71], [0.0, 7.92, 10.58], [2.65, 5.28, 10.58], [0.0, 5.28, 12.4], [2.64, 7.92, 12.4], [2.64, 5.28, 14.27], [0.0, 7.92, 14.27], [2.69, 7.91, 16.17], [0.01, 5.29, 16.17], [0.07, 8.15, 17.95], [2.98, 5.25, 18.03], [0.1, 5.3, 19.76], [2.86, 7.85, 19.63], [7.93, 10.56, 6.77], [5.28, 2.64, 6.77], [7.92, 2.64, 8.74], [5.28, 10.56, 8.71], [5.29, 2.64, 10.58], [7.93, 0.0, 10.58], [5.28, 0.0, 12.4], [7.92, 2.64, 12.4], [7.92, 0.0, 14.27], [5.28, 2.64, 14.27], [7.91, 2.63, 16.13], [5.27, 0.01, 16.23], [5.19, 2.94, 18.02], [8.2, 10.56, 18.16], [5.18, 0.16, 20.02], [7.75, 2.79, 19.46], [7.93, 5.28, 6.77], [5.28, 7.92, 6.77], [7.92, 7.92, 8.74], [5.28, 5.28, 8.71], [5.29, 7.92, 10.58], [7.93, 5.28, 10.58], [5.28, 5.28, 12.4], [7.92, 7.92, 12.4], [7.92, 5.28, 14.27], [5.28, 7.92, 14.27], [7.93, 7.93, 16.13], [5.29, 5.31, 15.96], [5.4, 7.66, 18.17], [7.56, 5.36, 18.1], [4.58, 4.76, 21.18], [8.17, 7.92, 19.65], [7.54, 6.17, 34.33], [6.48, 3.0, 34.35], [8.61, 4.07, 32.04], [5.44, 5.12, 32.04], [7.55, 6.17, 29.68], [6.5, 3.01, 29.68], [8.61, 4.06, 27.26], [5.44, 5.12, 27.26], [7.48, 6.15, 24.86], [6.48, 2.97, 25.02], [7.72, 5.33, 21.26], [5.69, 7.79, 21.42], [9.65, 1.95, 34.33], [8.59, 9.34, 34.35], [0.16, 10.41, 32.04], [7.55, 0.9, 32.04], [9.66, 1.95, 29.68], [8.61, 9.34, 29.68], [0.16, 10.4, 27.26], [7.55, 0.89, 27.26], [9.7, 1.95, 24.78], [8.72, 9.32, 24.6], [9.93, 2.22, 21.21], [6.99, 2.33, 22.2], [3.31, 4.06, 34.33], [2.26, 0.89, 34.35], [4.39, 1.96, 32.04], [1.21, 3.01, 32.04], [3.33, 4.06, 29.68], [2.27, 0.89, 29.68], [4.38, 1.95, 27.26], [1.21, 3.01, 27.26], [3.31, 4.05, 25.02], [2.29, 0.89, 24.84], [3.91, 1.94, 22.44], [1.42, 3.73, 22.41], [5.42, 10.4, 34.33], [4.37, 7.23, 34.35], [6.5, 8.29, 32.04], [3.32, 9.35, 32.04], [5.44, 10.4, 29.68], [4.38, 7.23, 29.68], [6.5, 8.29, 27.26], [3.33, 9.34, 27.26], [5.51, 10.28, 24.74], [4.37, 7.06, 24.05], [7.78, 10.02, 21.83], [3.21, 9.58, 22.41], [1.2, 8.29, 34.33], [0.14, 5.11, 34.35], [2.27, 6.18, 32.04], [9.66, 7.23, 32.04], [1.21, 8.29, 29.68], [0.16, 5.12, 29.68], [2.27, 6.17, 27.26], [9.66, 7.23, 27.26], [1.3, 8.32, 24.96], [0.1, 5.17, 24.91], [1.94, 6.66, 22.14], [9.56, 7.24, 22.46]], "largest_force_eV_per_A": 0.025}, "notes_on_the_results": {"warnings": ["The joined cell has rearranged, moving an atom of La in LaMg₃ by 1.6 Å and an atom of Sn in LaSn₃ by 2.9 Å, and another search could end elsewhere."]}, "run_times": ["structure search with the learned potential PET-MAD and D3 (124 atoms): 298 s on 16 vCPUs (AMD EPYC).", "r²SCAN+rVV10 relaxation of a slab in our DFT code, 6 runs (60 to 124 atoms): 53 to 539 s each on 16 vCPUs (AMD EPYC, Intel Xeon).", "r²SCAN+rVV10 single point of a slab in our DFT code, 6 runs (60 to 124 atoms): 68 to 465 s each on 16 vCPUs (Intel Xeon).", "r²SCAN+rVV10 relaxation of a slab in our DFT code (124 atoms): 3,324 s on 16 vCPUs (Intel Xeon).", "r²SCAN+rVV10 single point of a slab in our DFT code (124 atoms): 710 s on 60 vCPUs (Intel Xeon).", "r²SCAN+rVV10 single point of a slab in our DFT code, with no result as it stopped with an error, 2 runs: 400 to 635 s each on 16 vCPUs (Intel Xeon)."]}